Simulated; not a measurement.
{"formula": "Ge2Sb2Te5", "space_group": "P-3m1", "property": "Seebeck coefficient against doping and temperature", "of": {"carriers": "electrons"}, "method": {"name": "Boltzmann equation at a constant relaxation time, on r²SCAN's bands with spin–orbit coupling and without rVV10", "program": "The DFT code and BoltzTraP2 26.3.1", "known_error": "In our tests on six undoped semimetals at 300 K, it had the wrong sign in four, and missed the measured coefficients by 9 to 177 μV/K. In our tests on 18 doped crystals with gaps under 1 eV in r²SCAN, it missed 76 measured coefficients by 24 μV/K in the median, and nine in ten by under 100. Our checks add no k-points between the lines that a note describes, so a value can occasionally be off by several times what they show, above all where many bands cross near an edge, as in a supercell."}, "notes": ["Each mass is that of one parabolic band with as many electrons and the same conductivity or Seebeck coefficient. Those are of the electrons alone, and count the undoped crystal's own among them.", "The values without an axis are for grains of all orientations side by side.", "While one sign of carrier conducts, the coefficient depends on how the relaxation time changes with energy, and not on its length. The second set of values has scattering in proportion to the density of states, which in doped crystals missed measurements by more, nearly always falling short, and sometimes had the wrong sign.", "The highest power factor is sought among the dopings of 10¹⁷ to 10²¹ per cm³ that give the coefficient the carriers' own sign, and leave the Fermi level within 0.5 eV of the gap.", "Doping only moves the Fermi level in the static crystal's bands, which is crude at 10²¹ per cm³. Phonon drag and polarons are left out, and whether the crystal can be so doped or so heated isn't calculated."], "caution": "Some of these results are doubtful; see the notes after them.", "values": {"net_doping_per_cm3": [1e+18, 1e+19, 1e+20, 1e+21], "seebeck_coefficient_microvolt_per_K": {"300 K": [48, -79, -165, -47], "600 K": [12, -3, -121, -85], "900 K": [-10, -15, -64, -111]}, "seebeck_coefficient_with_scattering_by_density_of_states_microvolt_per_K": {"300 K": [114, 123, null, 11], "600 K": [64, 65, 45, -20], "900 K": [52, 52, 49, -18]}, "seebeck_coefficient_by_axis_microvolt_per_K": {"a": {"300 K": [48, -79, -163, -47], "600 K": [13, -2, -118, -85], "900 K": [-8, -13, -61, -108]}, "c": {"300 K": [53, -83, -179, -47], "600 K": [7, -10, -134, -89], "900 K": [-17, -23, -77, -126]}}, "conductivity_over_relaxation_time_1e18_per_ohm_m_s": {"300 K": [2.4, 2.3, 9.5, 56], "600 K": [9.1, 9.0, 11, 50], "900 K": [16, 16, 16, 45]}, "conductivity_over_relaxation_time_by_axis_1e18_per_ohm_m_s": {"a": {"300 K": [3.1, 3.0, 12, 68], "600 K": [11, 11, 14, 62], "900 K": [20, 20, 20, 55]}, "c": {"300 K": [1.1, 1.0, 4.3, 32], "600 K": [4.4, 4.3, 5.3, 28], "900 K": [8.0, 8.0, 8.4, 25]}}, "undoped_seebeck_coefficient_microvolt_per_K": {"300 K": 61, "600 K": 14, "900 K": -9}, "undoped_seebeck_coefficient_with_scattering_by_density_of_states_microvolt_per_K": {"300 K": 111, "600 K": 64, "900 K": 52}, "undoped_seebeck_coefficient_by_axis_microvolt_per_K": {"a": {"300 K": 61, "600 K": 15, "900 K": -8}, "c": {"300 K": 66, "600 K": 9, "900 K": -16}}, "undoped_conductivity_over_relaxation_time_1e18_per_ohm_m_s": {"300 K": 2.5, "600 K": 9.1, "900 K": 16}, "undoped_conductivity_over_relaxation_time_by_axis_1e18_per_ohm_m_s": {"a": {"300 K": 3.2, "600 K": 11, "900 K": 20}, "c": {"300 K": 1.1, "600 K": 4.4, "900 K": 8.0}}, "undoped_carriers_of_each_sign_per_cm3": {"300 K": 6.5e+18, "600 K": 4.3e+19, "900 K": 1.1e+20}, "fermi_level_above_the_conduction_band_bottom_eV": {"300 K": [-0.05, -0.04, 0.03, 0.18], "600 K": [-0.07, -0.07, -0.02, 0.16], "900 K": [-0.09, -0.09, -0.05, 0.13]}, "conductivity_mass_in_electron_masses": {"300 K": [0.27, 0.28, 0.3, 0.5], "600 K": [0.38, 0.38, 0.39, 0.56], "900 K": [0.49, 0.49, 0.5, 0.64]}, "seebeck_mass_in_electron_masses": {"300 K": [1.7, 1.7, 1.6, 1.6], "600 K": [1.6, 1.6, 1.5, 1.5], "900 K": [1.5, 1.5, 1.5, 1.5]}, "highest_power_factor_over_relaxation_time_1e10_W_per_m_K2_s": {"300 K": 26, "600 K": 43, "900 K": 56}, "doping_at_that_power_factor_per_cm3": {"300 K": 1e+20, "600 K": 5e+20, "900 K": 9e+20}, "seebeck_coefficient_at_that_power_factor_microvolt_per_K": {"300 K": -155, "600 K": -122, "900 K": -116}, "gap_of_these_bands_eV": 0.05}, "structure": {"cell": {"a": 4.212, "c": 17.708}, "sites": [["Ge", "2c", 0, 0, 0.3343], ["Sb", "2d", "1/3", "2/3", 0.1138], ["Te", "1a", 0, 0, 0], ["Te", "2d", "1/3", "2/3", 0.4136], ["Te", "2d", "1/3", "2/3", 0.7877]], "relaxed_in": "r²SCAN+rVV10", "starting_structure": "a calculated one from the Materials Project"}, "ground_state": {"method": "r²SCAN+rVV10", "program": "dft", "energy_above_hull_meV_per_atom": 29, "magnetic_order": "none"}, "notes_on_the_results": {"notes": ["The undoped crystal's own electrons and holes change the coefficient by 10 μV/K or more up to 10¹⁹ per cm³ at 300 K, up to 10²⁰ at 600 K and up to 10²¹ at 900 K, and the second set's often at heavier doping and lower temperature too. Those values, of which some even have their sign reversed, hang on the gap, and on giving electrons and holes the same relaxation time. r²SCAN usually makes a gap too narrow.", "The bands have a gap of 0.05 eV, against an overlap of 0.06 eV without spin–orbit coupling. A narrow gap or an overlap can change much with the method, and these results with it.", "The sums count the calculated bands' states within 1.2 eV of the band edges, with BoltzTraP2's limit on the Fermi function's argument (fd._FD_XMAX) set to 60. For the second set, our script finds the mean squared velocity at each energy in bins of 0.005 meV, on up to eight randomly shifted k-meshes.", "BoltzTraP2 interpolated the bands from 3,373 k-points that symmetry leaves distinct, and misses further points near the edges by about 1 meV. The crystal's lattice planes lie up to 17.7 Å apart, so each k-point near a band edge was put on a line of 16 across the zone, at right angles to those planes. As a check, the sums were repeated with lines of half as many, and with a Fourier series that is smoother from one line to the next, and on a coarser mesh of the interpolated bands, each time with other random shifts. That changes the given tables of Seebeck coefficients and conductivities by 5% or less, with a coefficient's size taken as at least 86 μV/K and at most 500. Any that it changes by over 5%, or doesn't give, is null, as is an axis's coefficient wherever its conductivity is. So is any mass or power factor that rests on one, or itself changes by over 10%, or whose best doping isn't settled.", "If the real crystal has a gap, even HSE06 may leave it too narrow or closed, since the structure was relaxed without one, which can move the bonds that set it.", "The undoped values hang on the gap, and the coefficient above all on the assumption that electrons and holes have the same relaxation time. At 900 K the two sets disagree even in its sign, so the bands alone don't settle it.", "The remaining notes are on the crystal's structure and ground state.", "The ground state's bands, in r²SCAN+rVV10, touch or overlap only slightly, and that functional can close a real gap.", "Spin–orbit coupling takes the ground state's density of states at the Fermi level from 0.06 to 0.03 per eV per atom."]}, "run_times": {"this_property": ["r²SCAN single point, 2 runs (9 atoms): 2 s (36 k-points) and 12 s (441 k-points) on 4 vCPUs (AMD EPYC).", "r²SCAN single point with band energies, 2 runs (9 atoms, 225 k-points): 24 s (bands at 115 k-points) and 38 s (bands at 308 k-points) on 16 vCPUs.", "r²SCAN single point with band energies, 2 runs (9 atoms, 225 k-points): 27 s (bands at 23 k-points) and 36 s (bands at 52 k-points) on 4 vCPUs (AMD EPYC).", "r²SCAN+SOC single point with band energies, 16 runs (9 atoms, 225 k-points): from 49 s (bands at 27 k-points) to 15 min (bands at 243 k-points) on 16 vCPUs, summing to 2.2 h.", "BoltzTraP2, band interpolation and Boltzmann transport, 4 runs (9 atoms, 9 bands): from 66 s (1,697 irreducible k-points) to 3.2 min (3,373 irreducible k-points) on 4 vCPUs, summing to 9.0 min.", "Together these used 37 vCPU-hours."]}}